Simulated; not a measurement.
{"formula": "TlCdVBr6", "space_group": "C2", "property": "band gap", "method": {"name": "HSE06, without phonons or spin–orbit coupling, but for the values that name the coupling", "program": "dft", "known_error": "In our tests on 44 magnetic insulators of 3d metals, HSE06 missed the measured gap, mostly an edge of absorption, by 0.7 eV on average, and was usually too wide."}, "notes": ["Whether the gap is direct is judged in the zone of the magnetic cell, which is twice as large as the crystal's primitive cell and folds its bands.", "HSE06 can hold up moments and open a false gap in a compound that is really a metal, as many with one d electron or a mixed valence are.", "That is with the moments along c, and is only an estimate, since a magnet's band edges may be other states in the two methods.", "The remaining notes are on the crystal's structure and ground state.", "r²SCAN+U+rVV10 can choose the wrong magnetic order, or give one to a crystal that really has none.", "With a U, an order of the d orbitals can distort a crystal far more than it really does."], "caution": "The crystal's structure or ground state is in some doubt; see the notes after the results.", "values": {"band_gap_eV": 2.11, "gap_type": "indirect", "least_direct_gap_eV": 2.22, "band_gap_with_spin_orbit_eV": 2.03, "sizes_of_the_largest_moments_within_atomic_spheres_μB": {"V": 1.84}}, "structure": {"cell": {"a": 6.933, "b": 11.998, "c": 6.909, "beta": 90.75}, "sites": [["Tl", "2a", 0, 0, 0], ["Cd", "2b", 0, 0.3322, 0.5], ["V", "2b", 0, 0.6676, 0.5], ["Br", "4c", 0.1212, 0.5101, 0.7225], ["Br", "4c", 0.1705, 0.806, 0.7207], ["Br", "4c", 0.2021, 0.179, 0.718]], "relaxed_in": "r²SCAN+U+rVV10 (U = 1 eV on V)", "starting_structure": "a calculated one from the Alexandria database"}, "ground_state": {"method": "r²SCAN+U+rVV10", "program": "dft", "energy_above_hull_meV_per_atom": 50, "band_gap_eV": 1.22, "band_gap_with_spin_orbit_eV": 1.14, "magnetic_order": "antiferromagnetic"}, "notes_on_the_results": {"notes": ["The gap with spin–orbit coupling is HSE06's, less the 0.08 eV that the coupling takes from the gap in r²SCAN+U+rVV10 on this structure.", "The remaining notes are on the crystal's structure and ground state.", "The crystal's relaxation began in space group P312 with 9 atoms in the primitive cell, and didn't keep that symmetry."]}, "run_times": {"this_property": ["HSE06 single point with band energies (18 atoms, 18 k-points, bands at 6 k-points, spin-polarised): 1.8 min on 32 vCPUs (Intel Xeon)."]}}